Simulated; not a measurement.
{"material": "Zn(0001) on Ga₂O₃(010) (β-gallia structure)", "family": "metal films on oxides and halides", "design": {"metal": "Zn(0001)", "substrate": "Ga2O3(010)"}, "interface": "Zn(0001) on Ga₂O₃(010) (β-gallia structure)", "metal_structure": "hcp", "model": "A clean film on a clean face, at 0 K. It is strained to a common cell with at least six of its atoms to a layer, and never to a smaller one or a multiple of that, even where the two lattices match, so it usually meets the face at many different sites. The work of adhesion is the work to part them, or twice the metal's surface energy if that is less. The contact angle follows from it by the Young–Dupré equation.", "method": "r²SCAN+rVV10 with PAW at 450 eV, in the DFT code. The learned potential PET-MAD searched for the face's reconstruction and the film's placing, and DFT relaxed the lowest that it found, with the ceramic's lower half held and the film's outer layers rigid. There is no dipole correction. The metal's surface energy is for the film's own strain, by r²SCAN+rVV10, with its own PAW datasets and a smooth cutoff centred on 360 eV. The crystal was strained in the plane as the film is, and its planes' spacing was relaxed. A slab of eight such planes, with one cell in the plane and so no room to reconstruct, was relaxed along its normal, and counted from that crystal. Left free, its planes had moved sideways by under 0.5 Å. With no strain that method gives 0.58 J/m², against 0.58 at 450 eV in the DFT code. Each material's crystal, the ceramic's surface energy and an insulator's band edges were calculated once beforehand, and aren't among this design's timed runs. The crystals and edges are from the DFT code, and a surface energy whose method isn't given above is from the DFT code.", "check_against_measurements": {"summary": "The work of adhesion was compared with published wetting, mostly read at second hand (Harding 1970, Ogino 1973, Li 1992, Gladkikh 2015, and others). Nearly all is of liquid drops, whose works were divided by 0.78, the median ratio of the liquids' measured tensions to the calculated surface energies. On 46 pairs, changes were 0.73 J/m² off, against 0.84 for predicting none, but changes of substrate alone were no better than predicting none, and Fe, Co and Ni on silica came out about 1 J/m² too low. So the least change is supported only for a change of metal. A single contact angle, fitted to all pairs, does better, at 0.60. Pairs that reacted in the laboratory were left out, though some are allowed here, such as Ti on MgO. The angle was not scored, and the height and the barrier are unchecked. Three pairs that were found later, on Y₂O₃ and BaTiO₃, were missed by 0.4 to 0.6 J/m², and leave those figures nearly as they are. Only 16 of the listed crystals were compared, so the rest are unchecked, as are films of Sb, Bi and compounds.", "properties": {"work of adhesion": {"bar": "missed, with an error in a change of 0.73 J/m² where at most 0.45 was allowed, and 73% of signs right where 80% were needed", "least_change_taken_as_resolved": "0.8 J/m²"}}, "failed": {"a work of adhesion's change between two substrates": "an error in a change of 0.68 J/m², against a bar of 0.45 and 0.60 for predicting no change"}}, "caution": "Some of these results are doubtful; see the notes after them.", "work_of_adhesion_J_per_m2": 1.26, "work_to_part_J_per_m2": 1.26, "work_to_part_before_sides_relax_J_per_m2": 2.22, "work_to_part_by_PET_MAD_J_per_m2": 1.06, "given_back_as_sides_relax_J_per_m2": {"film": 0.3, "ceramic": 0.66}, "contact_angle_degrees": 32, "metal_surface_energy_J_per_m2": 0.68, "ceramic_surface_energy_mean_of_both_faces_J_per_m2": 2.01, "first_layer_above_highest_ceramic_atom_angstrom": 2.02, "first_layer_to_nearest_ceramic_atom": {"Zn–Ga": {"least_angstrom": 2.42, "mean_angstrom": 2.86, "film_atoms": 22, "film_atoms_near_the_least": 10, "near_means_within_angstrom": 0.35}, "Zn–O": {"least_angstrom": 1.98, "mean_angstrom": 2.62, "film_atoms": 22, "film_atoms_near_the_least": 9, "near_means_within_angstrom": 0.35}}, "in_the_top_angstrom_of_a_cell_of_the_bare_face": "6 O and 4 Ga", "area_angstrom2": 137.4, "film_principal_strains": [0.0608, -0.0077], "angle_as_laid_between_film_shortest_in_plane_bond_and_face_shortest_repeat_degrees": 24.4, "k_mesh": [2, 2, 1], "electron_barrier_with_HSE06_edges_eV": 1.12, "ceramic_HSE06_gap_on_its_mesh_eV": 4.26, "barrier_range_over_the_middle_atoms_eV": 0.79, "barrier_definition": "The bulk's HSE06 conduction edge, lined up on the electrostatic potential at the slab's middle atoms, less the slab's r²SCAN+rVV10 Fermi level. The range is the span of those atoms' line-ups. That span is between single sites of a thin, relaxed slab, and isn't the mean's error. In 173 test designs the innermost atoms alone moved the mean by at most about 0.25 eV.", "bulk_HSE06_and_r2SCAN_edges_seconds_on_16_CPUs": 66, "crystals": ["Ga₂O₃ is indexed in C2/m, with a = 12.210 Å, b = 3.032 Å, c = 5.794 Å, β = 103.8°, as DFT relaxed it."], "structure_relaxed_by_PET_MAD": {"cell_angstrom": [[2.736, -11.261, 0.0], [10.834, 5.63, 0.0], [0.0, 0.0, 28.033]], "elements": ["Ga", "Ga", "Ga", "Ga", "Ga", "Ga", "Ga", "Ga", "O", "O", "O", "O", "O", "O", "O", "O", "O", "O", "O", "O", "Ga", "Ga", "Ga", "Ga", "Ga", "Ga", "Ga", "Ga", "O", "O", "O", "O", "O", "O", "O", "O", "O", "O", "O", "O", "Ga", "Ga", "Ga", "Ga", "Ga", "Ga", "Ga", "Ga", "O", "O", "O", "O", "O", "O", "O", "O", "O", "O", "O", "O", "Ga", "Ga", "Ga", "Ga", "Ga", "Ga", "Ga", "Ga", "O", "O", "O", "O", "O", "O", "O", "O", "O", "O", "O", "O", "Ga", "Ga", "Ga", "Ga", "Ga", "Ga", "Ga", "Ga", "O", "O", "O", "O", "O", "O", "O", "O", "O", "O", "O", "O", "Ga", "Ga", "Ga", "Ga", "Ga", "Ga", "Ga", "Ga", "O", "O", "O", "O", "O", "O", "O", "O", "O", "O", "O", "O", "Zn", "Zn", "Zn", "Zn", "Zn", "Zn", "Zn", "Zn", "Zn", "Zn", "Zn", "Zn", "Zn", "Zn", "Zn", "Zn", "Zn", "Zn", "Zn", "Zn", "Zn", "Zn", "Zn", "Zn", "Zn", "Zn", "Zn", "Zn", "Zn", "Zn", "Zn", "Zn", "Zn", "Zn", "Zn", "Zn", "Zn", "Zn", "Zn", "Zn", "Zn", "Zn", "Zn", "Zn", "Zn", "Zn", "Zn", "Zn", "Zn", "Zn", "Zn", "Zn", "Zn", "Zn", "Zn", "Zn", "Zn", "Zn", "Zn", "Zn", "Zn", "Zn", "Zn", "Zn", "Zn", "Zn", "Zn", "Zn", "Zn", "Zn", "Zn", "Zn", "Zn", "Zn", "Zn", "Zn", "Zn", "Zn", "Zn", "Zn", "Zn", "Zn", "Zn", "Zn", "Zn", "Zn", "Zn", "Zn"], "positions_angstrom": [[9.238, -6.752, 5.843], [7.87, -1.121, 5.843], [4.335, 1.117, 5.842], [5.703, -4.513, 5.842], [10.122, 0.945, 5.85], [11.49, -4.686, 5.85], [3.448, -6.577, 5.85], [2.08, -0.947, 5.85], [7.379, 3.044, 5.566], [8.747, -2.587, 5.566], [6.191, -8.68, 5.566], [4.823, -3.049, 5.566], [0.398, -1.414, 5.524], [1.766, -7.044, 5.524], [13.173, -4.218, 5.524], [11.805, 1.412, 5.524], [5.248, -6.208, 5.501], [3.88, -0.578, 5.501], [8.324, 0.574, 5.5], [9.692, -5.056, 5.5], [3.334, -9.616, 7.02], [1.966, -3.985, 7.02], [10.237, 3.984, 7.02], [11.605, -1.646, 7.02], [6.022, -7.596, 7.067], [4.654, -1.966, 7.067], [7.549, 1.963, 7.068], [8.917, -3.667, 7.068], [1.956, 0.399, 7.186], [3.324, -5.231, 7.186], [11.614, -6.031, 7.186], [10.246, -0.401, 7.186], [5.694, 1.296, 7.074], [7.062, -4.335, 7.074], [7.877, -6.928, 7.073], [6.509, -1.298, 7.073], [9.555, 2.23, 7.177], [10.923, -3.4, 7.177], [4.016, -7.862, 7.177], [2.648, -2.232, 7.177], [8.856, -6.78, 8.649], [7.489, -1.15, 8.649], [4.714, 1.15, 8.649], [6.082, -4.481, 8.649], [10.05, 0.874, 8.649], [11.418, -4.756, 8.649], [3.52, -6.505, 8.649], [2.152, -0.874, 8.649], [7.359, 3.133, 8.649], [8.727, -2.498, 8.649], [6.211, -8.763, 8.649], [4.843, -3.133, 8.649], [11.145, 4.171, 8.649], [12.513, -1.46, 8.649], [2.425, -9.801, 8.649], [1.057, -4.171, 8.649], [5.509, -6.252, 8.649], [4.141, -0.622, 8.649], [8.061, 0.622, 8.649], [9.429, -5.008, 8.649], [3.444, -9.595, 10.168], [2.073, -3.955, 10.162], [10.127, 3.958, 10.161], [11.476, -1.67, 10.146], [6.013, -7.574, 10.128], [4.643, -1.929, 10.111], [7.562, 1.948, 10.135], [8.921, -3.704, 10.114], [1.959, 0.324, 10.168], [3.324, -5.295, 10.154], [11.608, -5.963, 10.165], [10.25, -0.309, 10.184], [5.722, 1.352, 10.194], [7.086, -4.292, 10.178], [7.85, -6.988, 10.182], [6.48, -1.338, 10.175], [9.534, 2.19, 10.2], [10.905, -3.448, 10.17], [4.032, -7.819, 10.184], [2.662, -2.183, 10.184], [8.809, -6.8, 11.759], [7.463, -1.163, 11.728], [4.755, 1.187, 11.769], [6.11, -4.475, 11.738], [10.097, 0.854, 11.718], [11.433, -4.764, 11.648], [3.491, -6.482, 11.641], [2.137, -0.86, 11.674], [7.299, 3.099, 11.708], [8.7, -2.498, 11.639], [6.234, -8.751, 11.687], [4.87, -3.138, 11.64], [11.134, 4.186, 11.715], [12.508, -1.478, 11.68], [2.442, -9.819, 11.722], [1.082, -4.158, 11.73], [5.506, -6.229, 11.711], [4.178, -0.578, 11.692], [8.062, 0.597, 11.743], [9.385, -5.038, 11.684], [3.384, -9.632, 13.317], [2.07, -3.94, 13.282], [10.154, 4.05, 13.271], [11.578, -1.712, 13.253], [5.957, -7.524, 13.101], [4.653, -1.91, 13.036], [7.628, 1.885, 13.123], [8.92, -3.72, 13.052], [1.994, 0.386, 13.138], [3.316, -5.278, 13.142], [11.538, -5.988, 13.151], [10.255, -0.444, 13.149], [5.71, 1.42, 13.372], [7.099, -4.206, 13.261], [7.788, -6.993, 13.284], [6.458, -1.365, 13.254], [9.577, 2.231, 13.143], [10.876, -3.453, 13.089], [4.006, -7.843, 13.165], [2.725, -2.183, 13.142], [22.15, 0.877, 14.669], [19.793, 0.048, 15.633], [21.459, -1.911, 15.648], [23.872, -3.621, 15.051], [16.58, -0.926, 15.712], [19.147, -2.513, 14.752], [21.356, -4.483, 15.719], [23.15, -6.182, 14.977], [14.134, -1.027, 14.603], [16.716, -3.445, 15.674], [18.578, -5.186, 15.053], [20.752, -6.984, 15.084], [20.02, 2.587, 15.656], [11.899, -2.191, 15.744], [13.637, -4.199, 15.727], [16.12, -6.127, 14.747], [18.148, -7.636, 15.743], [17.342, 1.516, 15.088], [13.48, -6.773, 15.717], [15.495, -8.418, 15.77], [14.912, 1.118, 15.796], [14.992, -10.886, 15.669], [20.471, 1.233, 17.979], [17.911, 0.453, 17.516], [19.982, -1.351, 17.914], [22.064, -3.117, 17.921], [15.323, -0.353, 17.977], [17.437, -2.109, 17.956], [19.342, -3.779, 17.221], [21.592, -5.739, 18.006], [12.726, -1.071, 17.946], [14.855, -2.849, 17.558], [16.972, -4.703, 17.943], [19.088, -6.369, 17.81], [18.265, 3.028, 17.548], [20.922, 3.796, 17.807], [12.233, -3.62, 17.877], [14.394, -5.474, 17.834], [16.49, -7.196, 17.83], [18.601, -9.029, 18.023], [22.542, -0.491, 17.576], [13.874, -8.103, 17.955], [15.966, -9.818, 17.963], [23.922, -4.917, 17.378], [22.091, 0.848, 20.162], [19.504, 0.08, 20.162], [21.604, -1.712, 20.162], [23.703, -3.503, 20.162], [16.918, -0.688, 20.162], [19.017, -2.479, 20.162], [21.116, -4.271, 20.162], [23.215, -6.062, 20.162], [14.331, -1.456, 20.162], [16.43, -3.247, 20.162], [18.529, -5.039, 20.162], [20.628, -6.83, 20.162], [19.992, 2.639, 20.162], [11.744, -2.224, 20.162], [13.844, -4.015, 20.162], [15.943, -5.806, 20.162], [18.042, -7.598, 20.162], [17.405, 1.871, 20.162], [13.356, -6.574, 20.162], [15.455, -8.366, 20.162], [14.818, 1.104, 20.162], [14.968, -10.925, 20.162], [20.529, 1.189, 22.533], [17.942, 0.421, 22.533], [20.042, -1.37, 22.533], [22.141, -3.162, 22.533], [15.356, -0.347, 22.533], [17.455, -2.138, 22.533], [19.554, -3.93, 22.533], [21.653, -5.721, 22.533], [12.769, -1.114, 22.533], [14.868, -2.906, 22.533], [16.967, -4.697, 22.533], [19.067, -6.489, 22.533], [18.43, 2.98, 22.533], [21.017, 3.748, 22.533], [12.282, -3.674, 22.533], [14.381, -5.465, 22.533], [16.48, -7.257, 22.533], [18.579, -9.048, 22.533], [22.628, -0.603, 22.533], [13.893, -8.024, 22.533], [15.992, -9.816, 22.533], [24.24, -4.953, 22.533]]}, "structure_relaxed_by_DFT": {"cell_angstrom": [[2.736, -11.261, 0.0], [10.834, 5.63, 0.0], [0.0, 0.0, 28.033]], "elements": ["Ga", "Ga", "Ga", "Ga", "Ga", "Ga", "Ga", "Ga", "O", "O", "O", "O", "O", "O", "O", "O", "O", "O", "O", "O", "Ga", "Ga", "Ga", "Ga", "Ga", "Ga", "Ga", "Ga", "O", "O", "O", "O", "O", "O", "O", "O", "O", "O", "O", "O", "Ga", "Ga", "Ga", "Ga", "Ga", "Ga", "Ga", "Ga", "O", "O", "O", "O", "O", "O", "O", "O", "O", "O", "O", "O", "Ga", "Ga", "Ga", "Ga", "Ga", "Ga", "Ga", "Ga", "O", "O", "O", "O", "O", "O", "O", "O", "O", "O", "O", "O", "Ga", "Ga", "Ga", "Ga", "Ga", "Ga", "Ga", "Ga", "O", "O", "O", "O", "O", "O", "O", "O", "O", "O", "O", "O", "Ga", "Ga", "Ga", "Ga", "Ga", "Ga", "Ga", "Ga", "O", "O", "O", "O", "O", "O", "O", "O", "O", "O", "O", "O", "Zn", "Zn", "Zn", "Zn", "Zn", "Zn", "Zn", "Zn", "Zn", "Zn", "Zn", "Zn", "Zn", "Zn", "Zn", "Zn", "Zn", "Zn", "Zn", "Zn", "Zn", "Zn", "Zn", "Zn", "Zn", "Zn", "Zn", "Zn", "Zn", "Zn", "Zn", "Zn", "Zn", "Zn", "Zn", "Zn", "Zn", "Zn", "Zn", "Zn", "Zn", "Zn", "Zn", "Zn", "Zn", "Zn", "Zn", "Zn", "Zn", "Zn", "Zn", "Zn", "Zn", "Zn", "Zn", "Zn", "Zn", "Zn", "Zn", "Zn", "Zn", "Zn", "Zn", "Zn", "Zn", "Zn", "Zn", "Zn", "Zn", "Zn", "Zn", "Zn", "Zn", "Zn", "Zn", "Zn", "Zn", "Zn", "Zn", "Zn", "Zn", "Zn", "Zn", "Zn", "Zn", "Zn", "Zn", "Zn"], "positions_angstrom": [[9.238, -6.752, 5.843], [7.87, -1.121, 5.843], [4.335, 1.117, 5.842], [5.703, -4.513, 5.842], [10.122, 0.945, 5.85], [11.49, -4.686, 5.85], [3.448, -6.577, 5.85], [2.08, -0.947, 5.85], [7.379, 3.044, 5.566], [8.747, -2.587, 5.566], [6.191, -8.68, 5.566], [4.823, -3.049, 5.566], [0.398, -1.414, 5.524], [1.766, -7.044, 5.524], [13.173, -4.218, 5.524], [11.805, 1.412, 5.524], [5.248, -6.208, 5.501], [3.88, -0.578, 5.501], [8.324, 0.574, 5.5], [9.692, -5.056, 5.5], [3.334, -9.616, 7.02], [1.966, -3.985, 7.02], [10.237, 3.984, 7.02], [11.605, -1.646, 7.02], [6.022, -7.596, 7.067], [4.654, -1.966, 7.067], [7.549, 1.963, 7.068], [8.917, -3.667, 7.068], [1.956, 0.399, 7.186], [3.324, -5.231, 7.186], [11.614, -6.031, 7.186], [10.246, -0.401, 7.186], [5.694, 1.296, 7.074], [7.062, -4.335, 7.074], [7.877, -6.928, 7.073], [6.509, -1.298, 7.073], [9.555, 2.23, 7.177], [10.923, -3.4, 7.177], [4.016, -7.862, 7.177], [2.648, -2.232, 7.177], [8.856, -6.78, 8.649], [7.489, -1.15, 8.649], [4.714, 1.15, 8.649], [6.082, -4.481, 8.649], [10.05, 0.874, 8.649], [11.418, -4.756, 8.649], [3.52, -6.505, 8.649], [2.152, -0.874, 8.649], [7.359, 3.133, 8.649], [8.727, -2.498, 8.649], [6.211, -8.763, 8.649], [4.843, -3.133, 8.649], [11.145, 4.171, 8.649], [12.513, -1.46, 8.649], [2.425, -9.801, 8.649], [1.057, -4.171, 8.649], [5.509, -6.252, 8.649], [4.141, -0.622, 8.649], [8.061, 0.622, 8.649], [9.429, -5.008, 8.649], [3.448, -9.605, 10.171], [2.064, -3.962, 10.172], [10.129, 3.951, 10.164], [11.476, -1.67, 10.15], [6.012, -7.572, 10.137], [4.636, -1.936, 10.125], [7.562, 1.935, 10.136], [8.923, -3.706, 10.121], [1.943, 0.302, 10.168], [3.307, -5.31, 10.146], [11.622, -5.963, 10.139], [10.251, -0.313, 10.162], [5.721, 1.351, 10.171], [7.093, -4.295, 10.157], [7.85, -6.995, 10.166], [6.476, -1.348, 10.158], [9.54, 2.184, 10.17], [10.914, -3.449, 10.142], [4.024, -7.825, 10.151], [2.651, -2.196, 10.145], [8.814, -6.804, 11.748], [7.446, -1.171, 11.731], [4.742, 1.156, 11.745], [6.127, -4.486, 11.732], [10.06, 0.845, 11.717], [11.428, -4.771, 11.632], [3.504, -6.506, 11.633], [2.14, -0.897, 11.697], [7.314, 3.111, 11.667], [8.696, -2.495, 11.616], [6.234, -8.768, 11.654], [4.888, -3.158, 11.613], [11.131, 4.168, 11.704], [12.502, -1.475, 11.674], [2.437, -9.826, 11.704], [1.048, -4.2, 11.706], [5.532, -6.246, 11.671], [4.174, -0.613, 11.651], [8.042, 0.597, 11.679], [9.379, -5.037, 11.639], [3.411, -9.644, 13.279], [2.055, -3.99, 13.248], [10.13, 4.019, 13.25], [11.517, -1.703, 13.217], [5.978, -7.55, 13.085], [4.625, -1.943, 13.026], [7.59, 1.88, 13.076], [8.925, -3.724, 13.029], [2.022, 0.363, 13.125], [3.329, -5.308, 13.121], [11.521, -6.001, 13.09], [10.171, -0.458, 13.116], [5.716, 1.387, 13.297], [7.121, -4.227, 13.242], [7.81, -7.024, 13.27], [6.437, -1.383, 13.241], [9.537, 2.211, 13.147], [10.868, -3.466, 13.049], [4.023, -7.846, 13.083], [2.717, -2.265, 13.027], [22.194, 0.859, 14.666], [19.7, 0.112, 15.476], [21.546, -1.711, 15.542], [23.728, -3.538, 15.213], [16.668, -0.784, 15.572], [19.228, -2.49, 14.815], [21.21, -4.332, 15.606], [23.152, -6.079, 15.025], [14.112, -1.096, 14.593], [16.693, -3.291, 15.536], [18.619, -5.066, 15.116], [20.697, -6.88, 15.113], [19.969, 2.661, 15.565], [11.842, -2.145, 15.632], [13.684, -4.06, 15.636], [16.124, -5.771, 14.964], [18.083, -7.592, 15.587], [17.392, 1.717, 15.11], [13.442, -6.635, 15.599], [15.486, -8.277, 15.519], [14.918, 1.14, 15.568], [14.927, -10.785, 15.566], [20.544, 1.252, 17.724], [17.966, 0.468, 17.497], [20.013, -1.324, 17.678], [22.166, -3.096, 17.68], [15.349, -0.312, 17.754], [17.488, -2.08, 17.723], [19.483, -3.83, 17.498], [21.671, -5.726, 17.707], [12.833, -1.04, 17.707], [14.93, -2.829, 17.521], [17.01, -4.683, 17.682], [19.136, -6.38, 17.584], [18.356, 3.019, 17.599], [20.994, 3.818, 17.634], [12.255, -3.604, 17.694], [14.459, -5.434, 17.653], [16.494, -7.169, 17.634], [18.629, -8.992, 17.737], [22.632, -0.506, 17.597], [13.922, -8.051, 17.731], [16.05, -9.749, 17.727], [24.138, -4.92, 17.542], [22.094, 0.879, 19.88], [19.508, 0.111, 19.88], [21.607, -1.68, 19.88], [23.706, -3.472, 19.88], [16.921, -0.657, 19.88], [19.02, -2.448, 19.88], [21.119, -4.24, 19.88], [23.218, -6.031, 19.88], [14.334, -1.424, 19.88], [16.434, -3.216, 19.88], [18.533, -5.008, 19.88], [20.632, -6.799, 19.88], [19.995, 2.67, 19.88], [11.748, -2.192, 19.88], [13.847, -3.984, 19.88], [15.946, -5.775, 19.88], [18.045, -7.567, 19.88], [17.408, 1.902, 19.88], [13.359, -6.543, 19.88], [15.458, -8.334, 19.88], [14.822, 1.135, 19.88], [14.971, -10.894, 19.88], [20.532, 1.22, 22.25], [17.946, 0.452, 22.25], [20.045, -1.339, 22.25], [22.144, -3.131, 22.25], [15.359, -0.316, 22.25], [17.458, -2.107, 22.25], [19.557, -3.898, 22.25], [21.657, -5.69, 22.25], [12.772, -1.083, 22.25], [14.872, -2.875, 22.25], [16.971, -4.666, 22.25], [19.07, -6.458, 22.25], [18.433, 3.012, 22.25], [21.02, 3.779, 22.25], [12.285, -3.642, 22.25], [14.384, -5.434, 22.25], [16.483, -7.226, 22.25], [18.582, -9.017, 22.25], [22.632, -0.571, 22.25], [13.896, -7.993, 22.25], [15.996, -9.785, 22.25], [24.243, -4.922, 22.25]]}, "notes_on_the_results": {"warnings": ["To fit the cell, the film's area is enlarged by over 5%. The metal's surface energy is that strained film's. The comparison with measurements used unstrained ones, so it doesn't test this one.", "The work to part, the contact angle and any cap on the work of adhesion are the strained film's too. A thick film or a drop would shed the strain, and its values would need a less strained cell."]}, "run_times": ["search of a film's placings with PET-MAD (208 atoms): 241 s on 16 vCPUs (AMD EPYC).", "r²SCAN+rVV10 relaxation of a slab, 5 runs (88 to 208 atoms): 102 to 801 s each on 16 vCPUs (AMD EPYC).", "r²SCAN+rVV10 levels of a slab (208 atoms): 150 s on 16 vCPUs (AMD EPYC).", "r²SCAN+rVV10 relaxation of a metal's crystal and slab, 4 runs (2 to 8 atoms): 11 to 37 s each on 16 vCPUs (AMD EPYC, Intel Xeon)."]}